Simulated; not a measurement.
{"formula": "La2Pd4P3", "space_group": "I-4m2", "property": "relaxed structure and formation energy", "method": {"name": "r²SCAN", "program": "dft", "known_error": "On compounds other than oxides and halides in our tests, it missed measured formation enthalpies by 0.06 eV per atom and volumes by 1.6% on average. Its competing phases and elements may have used any of our builds. Put on one zero, their energies agreed within 0.13 meV per atom in nine of ten, but about one magnetic run in fifty ended in another state."}, "notes": ["A learned potential took the relaxation's first steps, and DFT finished it. No distortion of lower symmetry was looked for, except any that an order of spins or orbitals brings, so the crystal may be unstable against one.", "The hull is built from a list of measured and predicted phases of these elements, in the same method. Most of those were relaxed by a learned potential and then loosely by DFT, which in a few left the potential's cell as it was.", "In our tests the cohesive energies of 22 transition metals missed by 0.4 eV per atom on average, and a compound carries its elements' errors in proportion.", "The states at the Fermi level are averaged over about 0.1 eV.", "A label such as Pd1 counts that element's sites, in the structure's order.", "The formation energy is relative to double hcp La, fcc Pd (ferromagnetic in r²SCAN, unlike the real metal; the moments lower that metal by about 10 meV per Pd atom) and black P (measured enthalpies usually start from red P or else from white P, which lies higher).", "Our list of phases has no other structure of this formula, so none was compared."], "values": {"formation_energy_eV_per_atom": -1.188, "energy_above_hull_meV_per_atom": 0, "cohesive_energy_eV_per_atom": 5.01, "band_gap_eV": 0.0, "states_at_fermi_level_per_eV_per_atom": 0.23, "unenhanced_sommerfeld_coefficient_mJ_per_K2_per_mol_of_atoms": 0.54, "density_g_per_cm3": 7.77, "volume_Å3_per_atom": 18.91, "magnetic_order": "none", "dimensions_of_bonding": 3, "is_polar": false, "nearest_neighbours_Å": {"Pd–P": 2.34, "La–P": 3.14}, "neighbours": {"La": "6 P (2 at 3.14 and 4 at 3.16 Å) and 9 Pd at 3.24 to 3.38 Å [LaP₆ trigonal prism]", "Pd1": "3 P (2 at 2.34 and 1 at 2.40 Å) and 5 La (4 at 3.24 and 1 at 3.38 Å) [PdP₃ trigonal plane]", "Pd2": "4 P (2 at 2.52 and 2 at 2.53 Å), 4 Pd at 2.96 Å and 4 La (2 at 3.26 and 2 at 3.27 Å)", "P1": "4 Pd at 2.34 Å and 4 La at 3.14 Å [PPd₄La₄ triangular dodecahedron]", "P2": "5 Pd (1 at 2.40, 2 at 2.52 and 2 at 2.53 Å) and 4 La at 3.16 Å"}, "lowest_mixture_of_other_formulas": [{"formula": "La7Pd17P12", "space_group": "C2/m", "share_of_atoms": 0.8, "formation_energy_eV_per_atom": -1.085, "structure_is_from": "the Materials Project"}, {"formula": "LaPdP", "space_group": "P6_3/mmc", "share_of_atoms": 0.2, "formation_energy_eV_per_atom": -1.442, "structure_is_from": "the Materials Project"}], "energy_above_that_mixture_meV_per_atom": -32}, "structure": {"cell": {"a": 4.19, "c": 19.388}, "sites": [["La", "4e", 0, 0, 0.1291], ["Pd", "4e", 0, 0, 0.3033], ["Pd", "4f", 0, 0.5, 0.4999], ["P", "2c", 0, 0.5, 0.25], ["P", "4e", 0, 0, 0.4273]], "relaxed_in": "r²SCAN", "before_relaxation": {"source": "a guess, made by putting other elements into another crystal's structure, and relaxing or resizing it with learned potentials", "space_group": "I-4m2", "cell": {"a": 4.203, "c": 19.318}, "sites": [["La", "4e", 0, 0, 0.1301], ["Pd", "4e", 0, 0, 0.3032], ["Pd", "4f", 0, 0.5, 0.5001], ["P", "2c", 0, 0.5, 0.25], ["P", "4e", 0, 0, 0.4286]]}}, "notes_on_the_results": {"notes": ["Through its 6 P, La shares faces with 2 La, edges with 2 La and 9 Pd, and corners with 8 La (La–P–La 124 to 140°) and 10 Pd. Through its 3 P, Pd1 shares edges with 5 La, and corners with 2 La and 10 Pd (Pd–P–Pd 101 to 127°). Through its 4 P, Pd2 shares edges with 4 La and 6 Pd, and corners with 8 La and 4 Pd (Pd–P–Pd 124°).", "The relaxed crystal is itself among the listed phases, one built by analogy with a form of Eu₂Pt₄P₃.", "No lower state came from starting with parallel spins."]}, "run_times": {"relaxation_and_ground_state": ["The learned potential PET-MAD, first guess at the structure, which DFT may not use (9 atoms): 13 s on 4 vCPUs (AMD EPYC).", "r²SCAN single point, 5 runs (9 atoms): from 10 s (243 k-points, light settings) to 22 s (576 k-points) on 4 vCPUs (AMD EPYC), summing to 81 s.", "r²SCAN relaxation (9 atoms, 243 k-points, 5 steps): 23 s on 4 vCPUs (AMD EPYC).", "r²SCAN single point with band energies (9 atoms, 256 k-points, bands at 157 k-points): 10 s on 16 vCPUs (AMD EPYC).", "Together these used 10 vCPU-minutes."]}}